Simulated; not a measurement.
{"formula": "NbZn13", "space_group": "C2/m", "property": "electric field gradients and quadrupole couplings", "method": {"name": "r²SCAN", "program": "dft", "known_error": "In our tests on 74 crystals, 83 quadrupole couplings of various elements lay typically 10% from the measured ones, and within 25% four times in five, though small ones can be far off."}, "notes": ["The gradients are for atoms at rest. Vzz is the tensor's principal value of largest size. A coupling is the size of eQVzz/h, for the isotope's tabulated quadrupole moment Q (Stone, IAEA, INDC(NDS)-0833, 2021). A site's number counts its element's sites in the structure's order."], "values": {"sites": {"Nb": {"Vzz_1e21_V_per_m2": -5.82, "asymmetry": 0.7, "Vzz_axis": "towards a neighbouring Zn", "isotope": "93Nb", "quadrupole_coupling_size_MHz": 45.0, "highest_NQR_line_MHz": 7.2}, "Zn1": {"Vzz_1e21_V_per_m2": -10.9, "asymmetry": 0.09, "isotope": "67Zn", "quadrupole_coupling_size_MHz": 32.1, "highest_NQR_line_MHz": 9.6}, "Zn2": {"Vzz_1e21_V_per_m2": -6.11, "asymmetry": 0.0, "isotope": "67Zn", "quadrupole_coupling_size_MHz": 18.0, "highest_NQR_line_MHz": 5.41}, "Zn3": {"Vzz_1e21_V_per_m2": 5.01, "asymmetry": 0.1, "isotope": "67Zn", "quadrupole_coupling_size_MHz": 14.8, "highest_NQR_line_MHz": 4.42}, "Zn4": {"Vzz_1e21_V_per_m2": -7.25, "asymmetry": 0.16, "isotope": "67Zn", "quadrupole_coupling_size_MHz": 21.4, "highest_NQR_line_MHz": 6.39}, "Zn5": {"Vzz_1e21_V_per_m2": -6.67, "asymmetry": 0.63, "isotope": "67Zn", "quadrupole_coupling_size_MHz": 19.7, "highest_NQR_line_MHz": 5.54}}}, "structure": {"cell": {"a": 10.43, "b": 7.867, "c": 5.368, "beta": 100.53}, "sites": [["Nb", "2a", 0, 0, 0], ["Zn", "2c", 0, 0, 0.5], ["Zn", "4i", 0.2377, 0, 0.8782], ["Zn", "4i", 0.3773, 0, 0.5279], ["Zn", "8j", 0.0744, 0.2918, 0.8066], ["Zn", "8j", 0.1746, 0.1943, 0.3038]], "relaxed_in": "r²SCAN", "starting_structure": "a calculated one from the Open Quantum Materials Database"}, "ground_state": {"method": "r²SCAN", "program": "dft", "energy_above_hull_meV_per_atom": 69, "magnetic_order": "none"}, "notes_on_the_results": {"notes": ["By Löwdin's projections, Nb's d orbitals hold 5.69 electrons, and dxy + dx²−y² − (dxz + dyz)/2 − dz² is −0.15, with z along the axis of Vzz. These counts move charge from anions to cations, so they compare only between sites with like neighbours, and to about 0.03 electron. A positive imbalance makes Vzz more positive, but uneven p orbitals, which aren't counted, often outweigh it.", "At Zn1, Zn2, Zn3, Zn4 and Zn5, a coarser mesh of k-points may change the gradient by up to a quarter, or by 0.04 × 10²¹ V/m² where it is small."]}, "run_times": {"this_property": ["r²SCAN single point with electric field gradients, 2 runs (14 atoms): 16 s (448 k-points) and 36 s (864 k-points) on 16 vCPUs (AMD EPYC).", "r²SCAN single point (14 atoms, 448 k-points): 27 s on 16 vCPUs (AMD EPYC).", "Together these used 21 vCPU-minutes."]}}